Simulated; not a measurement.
{"formula": "HfMo2", "space_group": "Fd-3m", "property": "relaxed structure and ground state", "method": {"name": "B3LYP", "program": "dft", "in_general": "The crystal is relaxed with density functional theory in a plane-wave PAW code, using B3LYP, a hybrid functional that was fitted to molecules, with a fifth of exact exchange, with spin. DFT starts from a learned potential's guess (PET-MAD or PET-OMat) where that lies near the starting structure, and from the starting structure too where the guess goes far. A few collinear magnetic orders are tried wherever a moment survives, and the relaxation keeps the starting symmetry unless such an order lowers it. All this is at 0 K, for perfectly ordered crystals, without zero-point energy, spin–orbit coupling, a Hubbard U or long-range dispersion forces. Here r²SCAN relaxes each crystal first and searches its magnetic orders. B3LYP then relaxes it again on a coarser k-mesh, and its energy is corrected to the usual mesh by the change that r²SCAN shows between the two. In HSE06, where we tested it, that leaves an error of about 2 meV per atom in an insulator, and up to 20 in a metal. Where both functionals give a crystal no moments and a gap of over 0.15 eV, and r²SCAN shows that the coarser mesh displaces its structure, that is corrected in the same way."}, "notes": ["B3LYP began from r²SCAN's result, and ran on a coarser k-mesh. Its energy is corrected to the usual mesh by the change that r²SCAN shows between the two, which in a metal leaves it uncertain by 5 to 20 meV per atom."], "values": {"volume_Å3_per_atom": 18.28, "density_g_per_cm3": 11.22, "formation_energy_eV_per_atom": -0.173, "band_gap_eV": 0.0, "magnetic_order": "none"}, "structure": {"origin_choice": 2, "cell": {"a": 7.598}, "sites": [["Hf", "8a", 0.125, 0.125, 0.125], ["Mo", "16d", 0.5, 0.5, 0.5]], "relaxed_in": "B3LYP", "starting_structure": "a measured one from the Crystallography Open Database", "before_relaxation": {"space_group": "Fd-3m", "origin_choice": 2, "cell": {"a": 7.545}, "sites": [["Hf", "8a", 0.125, 0.125, 0.125], ["Mo", "16d", 0.5, 0.5, 0.5]]}}, "measured": ["Measured at an unlisted temperature: a = 7.545 Å (Rapp, Journal of the Less-Common Metals 21, 27, 1970; COD 1522747). The relaxed volume is 2.1% larger."], "notes_on_the_results": {"notes": ["Relaxed HfMo₂: space group Fd-3m, 6 atoms in the primitive cell, 18.28 Å³ per atom, 11.22 g/cm³", "Neighbours: Hf has 12 Mo at 3.15 Å and 4 Hf at 3.29 Å. Mo has 6 Mo at 2.69 Å and 6 Hf at 3.15 Å [icosahedron].", "Formation energy: −0.173 eV per atom, from hcp Hf (space group P6_3/mmc) and bcc Mo (space group Im-3m).", "Magnetism: no moments. No lower state with moments came from a search in r²SCAN, or from a start with high spins in B3LYP.", "r²SCAN had relaxed the crystal to 17.94 Å³ per atom.", "Band gap (B3LYP): none, so it is a metal."]}, "run_times": {"this_calculation": ["r²SCAN single point, 7 runs (6 atoms): from 4 s (7×7×7 k-mesh, light settings) to 7 s (7×7×7 k-mesh, spin-polarised, light settings) on 4 vCPUs, summing to 38 s.", "r²SCAN relaxation (6 atoms, 7×7×7 k-mesh, 4 steps): 9 s on 4 vCPUs (Intel Xeon Platinum 8488C).", "B3LYP single point, 3 runs (6 atoms, 5×5×5 k-mesh): from 14 s to 2.0 min (spin-polarised) on 16 vCPUs, summing to 2.8 min.", "B3LYP relaxation (6 atoms, 5×5×5 k-mesh, 5 steps): 4.4 min on 16 vCPUs (Intel Xeon).", "Together these used 2.0 vCPU-hours."]}}